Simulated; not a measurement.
{"formula": "SrPr2Se4", "space_group": "I-42d", "property": "effective masses", "method": {"name": "r²SCAN+rVV10 without spin–orbit coupling or phonons, as the bare bands' conductivity masses, averaged over each edge's carriers at 300 K", "program": "Our DFT code and BoltzTraP2 26.3.1", "known_error": "We have no test with 4f electrons in the core, and in our tests against HSE06 with spin–orbit coupling, r²SCAN's mean masses were 8% off for the electrons of 12 semiconductors and 13% off for the holes of nine, which were mostly too light."}, "notes": ["A carrier's mass is the harmonic mean over directions.", "The distance to the next band is the least at one k-point, among the states within 0.1 eV of the edge.", "Real 4f levels, which are left out, can lie within the gap, and then take the place of a band edge.", "Spin–orbit coupling splits a degenerate valence top, and can make the holes' density-of-states mass lighter.", "The remaining notes are on the crystal's structure and ground state.", "Pr is calculated as trivalent, with its 4f electrons held in the core, so their moment and levels are left out. Its PAW file is pslibrary's, regenerated with an added f projector that was set by agreement with VASP.", "The gap in r²SCAN+rVV10 is usually too narrow, but the 4f levels that are left out, above all Pr's and Tb's, can really lie inside a wide gap, and make the real one narrower still."], "caution": "The crystal's structure or ground state is in some doubt; see the notes after the results.", "values": {"electron_mass_mₑ": 0.6, "electron_masses_by_direction_mₑ": {"in the ab plane": 0.74, "along c": 0.44}, "electron_density_of_states_mass_mₑ": 0.56, "effective_density_of_conduction_states_at_300_K_per_cm3": 1.1e+19, "conduction_bottom_at": "Γ", "distance_to_the_next_conduction_band_eV": 0.09, "hole_mass_mₑ": 0.9, "hole_masses_by_direction_mₑ": {"in the ab plane": 0.62, "along c": 10}, "hole_density_of_states_mass_mₑ": 4.5, "effective_density_of_valence_states_at_300_K_per_cm3": 2.4e+20, "valence_top_at": "Γ", "distance_to_the_next_valence_band_eV": 0.0}, "structure": {"cell": {"a": 9.051, "c": 9.042}, "sites": [["Sr", "4a", 0, 0, 0], ["Pr", "8d", 0.3727, 0.25, 0.125], ["Se", "16e", 0.0758, 0.1739, 0.3062]], "relaxed_in": "r²SCAN+rVV10", "starting_structure": "a calculated one from the Materials Project"}, "ground_state": {"method": "r²SCAN+rVV10", "program": "our DFT code", "energy_above_hull_meV_per_atom": 0, "magnetic_order_without_4f_moments": "none"}, "notes_on_the_results": {"notes": ["Two bands meet at the valence top, to within 5 meV.", "The remaining notes are on the crystal's structure and ground state.", "Learned potentials relaxed some other structures of this formula and put them higher, and DFT didn't calculate them, so one may still be lower."]}, "run_times": {"this_property": ["Our DFT code, r²SCAN+rVV10 single point with band energies, 6 runs (14 atoms, 3×3×3 k-mesh): from 13 s (bands at 27 k-points) to 1.7 min (bands at 320 k-points) on 16 vCPUs (Intel Xeon), summing to 5.1 min.", "Our DFT code, r²SCAN+rVV10 single point with band energies (14 atoms, 3×3×3 k-mesh, bands at 1 k-point): 15 s on 4 vCPUs (Intel Xeon).", "BoltzTraP2, band interpolation and Boltzmann transport (14 atoms, 9 bands, 649 irreducible k-points): 21 s on 4 vCPUs (AMD EPYC).", "Together these used 84 vCPU-minutes."]}}